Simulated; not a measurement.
{"formula": "Cu2CdGeTe3S", "space_group": "Cm", "property": "dielectric response", "method": {"name": "r²SCAN perturbation theory for the field, and r²SCAN+rVV10 finite displacements for the vibrations, at 0 K", "program": "dft", "known_error": "In our tests against measurements, in r²SCAN, electronic permittivities were typically 5% off (81 crystals)."}, "notes": ["The remaining notes are on the crystal's structure and ground state.", "The ground state's two gaps alone don't show whether spin–orbit coupling has inverted the bands.", "r²SCAN+rVV10 puts Cu's and Ag's filled d levels too high, so such a compound's gap is typically 0.6 to 1.1 eV too narrow, and can close."], "caution": "Some of these results are doubtful; see the notes after them.", "values": {"static_permittivity": null, "electronic_permittivity": null, "ionic_permittivity": null, "refractive_index": null, "principal_refractive_indices": null, "birefringence": null, "reflectance_below_the_gap": null, "electronic_polarisability_Å3_per_formula_unit": null, "static_permittivity_tensor": null, "electronic_permittivity_tensor": null, "born_charges_e": null, "infrared_active_frequencies_cm-1": null, "permittivity_that_each_adds": null, "other_optical_frequencies_cm-1": null, "highest_polar_longitudinal_frequency_cm-1": null}, "structure": {"cell": {"a": 8.445, "b": 8.477, "c": 7.086, "beta": 125.56}, "sites": [["Cu", "4b", 0, 0.2242, 0], ["Cd", "2a", 0.4713, 0, 0.4572], ["Ge", "2a", 0.0076, 0, 0.4664], ["Te", "2a", 0.6253, 0, 0.1921], ["Te", "4b", 0.1309, 0.2377, 0.7524], ["S", "2a", 0.0962, 0, 0.2144]], "relaxed_in": "r²SCAN+rVV10", "starting_structure": "a calculated one from the Open Quantum Materials Database"}, "ground_state": {"method": "r²SCAN+rVV10", "program": "dft", "energy_above_hull_meV_per_atom": 34, "magnetic_order": "none"}, "notes_on_the_results": {"notes": ["The numbers that follow are only as calculated, and are too unsure to count as results. In r²SCAN+rVV10 the least direct gap is only 0.26 eV, under our limit of 0.3 eV, below which the response to a field may not be converged.", "Electronic permittivity ε∞, with the ions held: 13.14 along b, and from 12.01 to 14.11 in the plane of a and c, with a mean of 13.09. Well below the gap and above the vibrations, the mean gives a refractive index of 3.618, and the birefringence is 0.292. The least direct gap is only 0.26 eV in r²SCAN, whose gaps are usually too narrow, so the electronic permittivity and the figures that follow from it may be too large. In our tests r²SCAN's ε∞ was 7% above measurement in GaAs, but 29% in Cu₂O, whose band edge has d states.", "Born charges in e, as means over directions: Cu +0.81 (principal values +0.52, +0.92 and +1.00), Cd +2.43 (principal values +2.11, +2.53 and +2.65), Ge +2.44 (principal values +2.13, +2.34 and +2.84), Te1 −1.37 (principal values −2.10, −1.06 and −0.95), Te2 −1.37 (principal values −2.18, −1.35 and −0.57), S −2.38 (principal values −3.39, −2.15 and −1.62).", "Static permittivity, with the ions free and the cell held: 15.8 along b, and from 14.7 to 16.0 in the plane of a and c, with a mean of 15.5. Of the 2.43 that the ions add to the mean permittivity, 0.33 comes from the vibration at 266 cm⁻¹ (kinetic energy 87% S), 0.28 from that at 318 cm⁻¹ (74% S and 24% Ge) and 0.27 from that at 136 cm⁻¹ (62% Te and 30% Cd). The lowest vibration that adds 0.1 or more is at 45 cm⁻¹ (40% Te, 28% Cu and 28% Cd), and adds 0.12. The polar vibrations' mean frequency, weighted by what each adds and taken over inverse squares, is 117 cm⁻¹.", "Optical vibrations at Γ, without the longitudinal shift, run from 45 to 318 cm⁻¹, and number 21. The lowest optical vibration's kinetic energy is 40% Te, 28% Cu and 28% Cd, and the highest one's 74% S and 24% Ge. With the field that a long polar wave brings, the highest frequency in any direction is 329 cm⁻¹.", "Spin–orbit coupling may invert the bands, and these values, which leave it out, could then be far off."]}, "run_times": {"this_property": ["r²SCAN+rVV10 finite-difference Γ-point phonons with their ground state (8 atoms, 200 k-points): 3.9 min on 16 vCPUs (AMD EPYC).", "r²SCAN DFPT permittivity and Born charges with their ground state (8 atoms, 200 k-points, further k-points of its own for the field's response): 2.9 min on 16 vCPUs (AMD EPYC).", "Together these used 1.8 vCPU-hours."]}}